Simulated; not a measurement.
{"material": "amorphous Si₈₄La₁₆ oxynitride with 79% N", "family": "silicate glasses and oxynitrides", "design": {"base": "Si", "second": "La", "second_percent": 16, "third": null, "third_percent": 0, "fourth": null, "fourth_percent": 0, "nitrogen": 79}, "nominal_atomic_percent": {"La": 6.73, "N": 45.76, "O": 12.16, "Si": 35.35}, "method": "One cell of this glass, which learned potentials quenched from the melt and DFT then relaxed. One cell's values scatter about the glass's. Springs kept the hot anions from pairing. So fast a quench leaves more disorder than a real glass has, and the composition may really crystallise or unmix. VASP then calculated the cells in r²SCAN+rVV10 at one k-point, without spin. A cell counts as relaxed if no force is over 0.15 eV/Å. A learned potential proposes how the ions follow a strain or a field, and directions in which it slides are pinned. That can leave one cell's modulus a fifth too high. The moduli are Voigt's averages, an upper bound. Neighbours are counted within 1.32 times the cation's usual distance to its three nearest anions, and their means are over the cations. The mean bond length averages each kind of bond's median. The formation energy is from the elements' crystals and molecules, whose runs had their own cutoff and k-meshes, with no correction. The electrons' responses are plain r²SCAN's. The spectrum is of independent electrons on a finer mesh, with the empty bands raised by HSE06's shift. Tauc's line is fitted where α is 30,000 to 200,000 per cm, and no gap is given where it ends well below the cells' lowest transitions. The index is at 633 nm, from ε∞ in a finite field, with that spectrum's dispersion.", "check_against_measurements": {"summary": "Against measurements on dense films and bulk glasses of oxides and oxynitrides, this method's mean error, and its root-mean-square error in a change, were: density 1% low and 5% (45 cases); Young's modulus 18% low and 21% (29 cases); index 1% high and 3% (34 cases); dielectric constant κ 3% low and 37% (76 cases); Tauc gap 13% low and 23% (31 cases, and 1 with no value). Over amorphous materials of all sorts, they were 1% high and 2% for 50 bond lengths, and 1% high and 13% for 53 coordination numbers. No formation energy or thermal conductivity was compared.", "properties": {"density": {"bar": "met", "least_change_taken_as_resolved": "12%"}, "Young's modulus": {"bar": "missed, with an error in a change of 21% (23% among films), against a bar of 11% and 64% for predicting no change", "least_change_taken_as_resolved": "26%"}, "refractive index": {"bar": "missed, with an error in a change of 4.1% among films, against a bar of 3.5% and 19% for predicting no change", "least_change_taken_as_resolved": "7%"}, "dielectric constant κ": {"bar": "missed, with an error in a change of 37% (45% among films), against a bar of 15% and 90% for predicting no change", "least_change_taken_as_resolved": "45%"}, "Tauc gap": {"bar": "missed, with an error in a change of 23%, against a bar of 9% and 39% for predicting no change", "least_change_taken_as_resolved": "26%"}, "mean bond length": {"bar": "missed, with an error in a change of 2.7% among films, against a bar of 2% and 22% for predicting no change", "least_change_taken_as_resolved": "4%"}, "mean coordination number": {"bar": "missed, with an error in a change of 13% (15% among films), against a bar of 10% and 69% for predicting no change", "least_change_taken_as_resolved": "17%"}}}, "atoms_in_the_cell": {"La": 7, "N": 45, "O": 13, "Si": 35}, "density_g_per_cm3": 3.776, "youngs_modulus_gpa": 171.569, "mean_coordination": 4.595, "mean_bond_length_angstrom": 1.968, "formation_energy_ev_per_atom": -1.601, "bulk_modulus_gpa": 121.907, "shear_modulus_gpa": 67.79, "failures": [], "structure_from_the_learned_potential": {"cubic_cell_side_angstrom": 10.705, "positions_angstrom": {"La": [[9.594, 1.954, 2.246], [3.876, 2.061, 5.856], [1.742, 8.17, 0.486], [7.336, 4.834, 4.119], [10.518, 9.416, 8.049], [5.565, 9.58, 1.547], [1.307, 4.229, 3.826]], "N": [[0.34, 7.292, 6.22], [10.482, 4.223, 9.752], [5.625, 0.357, 7.154], [3.614, 3.171, 10.645], [3.625, 5.686, 8.726], [3.86, 0.656, 9.441], [3.126, 7.149, 6.543], [8.273, 6.593, 5.647], [8.58, 7.262, 1.988], [0.298, 9.803, 1.225], [8.208, 3.418, 8.702], [10.208, 2.605, 7.182], [0.667, 0.573, 3.434], [8.193, 0.918, 8.066], [1.327, 7.353, 8.682], [6.359, 9.807, 9.196], [1.75, 8.975, 4.532], [5.45, 6.242, 4.764], [1.244, 4.735, 7.525], [8.006, 9.011, 6.875], [1.434, 2.127, 9.036], [8.203, 5.848, 10.388], [1.459, 10.176, 9.526], [9.293, 8.656, 10.114], [10.657, 6.477, 0.775], [5.88, 4.582, 10.098], [9.678, 0.866, 10.331], [1.65, 4.345, 1.378], [9.548, 8.972, 4.387], [5.608, 2.513, 4.406], [6.604, 7.002, 8.344], [6.365, 1.742, 9.938], [1.52, 1.535, 0.949], [2.874, 9.981, 2.091], [9.768, 4.413, 2.007], [7.082, 8.689, 3.946], [9.375, 6.166, 8.041], [3.851, 8.524, 9.056], [8.282, 10.06, 1.76], [4.423, 8.346, 3.359], [2.944, 10.183, 7.061], [3.336, 2.782, 2.842], [3.806, 3.255, 8.168], [5.789, 7.453, 0.038], [10.436, 6.253, 3.847]], "O": [[0.01, 0.258, 5.884], [7.649, 2.829, 6.019], [7.686, 0.369, 5.078], [5.355, 8.689, 5.946], [3.602, 4.603, 5.999], [10.227, 2.759, 4.52], [2.526, 6.336, 4.396], [8.027, 2.82, 0.473], [1.723, 2.466, 5.697], [5.85, 3.445, 1.816], [4.013, 10.555, 4.766], [5.39, 0.941, 2.171], [7.893, 2.561, 3.493]], "Si": [[2.585, 2.955, 1.323], [0.781, 0.96, 10.184], [4.983, 2.366, 2.791], [6.402, 3.156, 0.304], [9.762, 7.151, 5.052], [9.836, 6.085, 2.321], [2.975, 10.061, 8.722], [4.3, 4.351, 9.583], [0.484, 3.39, 8.377], [0.194, 4.717, 0.669], [6.577, 6.167, 9.99], [8.528, 2.464, 7.348], [5.593, 7.936, 4.462], [7.139, 1.889, 4.733], [0.384, 6.304, 7.697], [2.952, 4.626, 7.532], [0.206, 1.959, 5.737], [9.116, 7.206, 0.257], [5.627, 8.242, 9.253], [3.111, 2.193, 9.338], [3.902, 6.096, 5.362], [1.858, 7.528, 5.409], [2.994, 7.239, 8.277], [8.006, 9.467, 5.181], [8.423, 8.751, 2.805], [9.47, 9.98, 0.503], [5.487, 0.624, 9.016], [8.982, 4.883, 9.206], [7.166, 10.307, 7.709], [3.241, 9.49, 3.655], [0.38, 10.057, 4.496], [4.427, 9.978, 6.311], [1.431, 0.138, 1.999], [7.953, 7.111, 7.255], [8.161, 1.876, 9.712]]}}, "structure_relaxed_by_dft": {"cubic_cell_side_angstrom": 10.71, "positions_angstrom": {"La": [[9.601, 1.952, 2.233], [3.881, 2.07, 5.848], [1.764, 8.181, 0.465], [7.346, 4.861, 4.076], [10.48, 9.424, 8.069], [5.594, 9.609, 1.553], [1.303, 4.227, 3.811]], "N": [[0.334, 7.313, 6.237], [10.484, 4.221, 9.76], [5.629, 0.356, 7.152], [3.637, 3.152, 10.648], [3.61, 5.681, 8.732], [3.856, 0.647, 9.44], [3.123, 7.149, 6.559], [8.276, 6.604, 5.665], [8.594, 7.263, 1.992], [0.316, 9.819, 1.212], [8.22, 3.412, 8.708], [10.219, 2.592, 7.184], [0.663, 0.566, 3.431], [8.196, 0.914, 8.088], [1.322, 7.355, 8.7], [6.349, 9.811, 9.197], [1.758, 8.985, 4.536], [5.446, 6.243, 4.772], [1.226, 4.736, 7.528], [8.006, 9.018, 6.877], [1.431, 2.125, 9.05], [8.197, 5.852, 10.4], [1.452, 10.183, 9.518], [9.292, 8.661, 10.13], [10.663, 6.483, 0.77], [5.879, 4.576, 10.085], [9.681, 0.858, 10.341], [1.686, 4.366, 1.357], [9.558, 8.971, 4.393], [5.622, 2.538, 4.404], [6.601, 7.01, 8.359], [6.37, 1.729, 9.959], [1.516, 1.548, 0.957], [2.883, 9.982, 2.074], [9.83, 4.411, 2.015], [7.093, 8.676, 3.951], [9.377, 6.174, 8.058], [3.831, 8.522, 9.091], [8.307, 10.064, 1.776], [4.435, 8.355, 3.352], [2.962, 10.18, 7.055], [3.339, 2.785, 2.846], [3.786, 3.253, 8.172], [5.776, 7.451, 0.046], [10.427, 6.241, 3.865]], "O": [[0.002, 0.256, 5.889], [7.659, 2.802, 6.031], [7.694, 0.369, 5.057], [5.361, 8.699, 5.94], [3.596, 4.602, 5.996], [10.232, 2.761, 4.514], [2.511, 6.343, 4.408], [8.027, 2.833, 0.477], [1.725, 2.479, 5.695], [5.844, 3.472, 1.813], [4.018, 10.57, 4.752], [5.408, 0.966, 2.17], [7.905, 2.574, 3.485]], "Si": [[2.602, 2.961, 1.319], [0.777, 0.952, 10.197], [4.987, 2.389, 2.797], [6.394, 3.156, 0.299], [9.763, 7.151, 5.066], [9.854, 6.087, 2.326], [2.964, 10.061, 8.712], [4.298, 4.34, 9.574], [0.479, 3.383, 8.387], [0.221, 4.727, 0.658], [6.571, 6.166, 9.996], [8.539, 2.453, 7.361], [5.596, 7.935, 4.46], [7.148, 1.899, 4.728], [0.379, 6.306, 7.712], [2.936, 4.623, 7.53], [0.205, 1.96, 5.736], [9.117, 7.208, 0.26], [5.619, 8.246, 9.264], [3.106, 2.182, 9.343], [3.896, 6.102, 5.37], [1.858, 7.549, 5.431], [2.988, 7.237, 8.295], [8.008, 9.472, 5.184], [8.435, 8.749, 2.816], [9.484, 9.977, 0.515], [5.482, 0.627, 9.019], [8.978, 4.883, 9.219], [7.17, 10.314, 7.713], [3.249, 9.494, 3.644], [0.384, 10.058, 4.496], [4.441, 9.996, 6.306], [1.442, 0.141, 2.0], [7.953, 7.119, 7.27], [8.166, 1.87, 9.727]]}}, "run_times": ["melt and quench on the learned potential PET-MAD-S 1.6 (with VASP's single points, to correct its pressure), 6 runs (100 to 102 atoms): 5,254 to 9,557 s each on 4 vCPUs (AMD EPYC).", "r²SCAN+rVV10 relaxation in VASP, 6 runs (100 to 102 atoms): 404 to 835 s each on 16 vCPUs (AMD EPYC, Intel Xeon).", "r²SCAN response to a field in VASP, 4 runs (100 to 102 atoms): 798 to 1,902 s each on 16 vCPUs (AMD EPYC, Intel Xeon).", "r²SCAN+rVV10 force constants in VASP, 4 runs (100 to 102 atoms): 422 to 592 s each on 16 vCPUs (AMD EPYC, Intel Xeon).", "r²SCAN+rVV10 elastic constants in VASP, 6 runs (100 to 102 atoms): 659 to 1,304 s each on 16 vCPUs (AMD EPYC, Intel Xeon).", "HSE06 levels in VASP, 4 runs (100 to 102 atoms): 105 to 202 s each on 16 vCPUs (AMD EPYC, Intel Xeon).", "r²SCAN optical spectrum in VASP, 4 runs (100 to 102 atoms): 656 to 993 s each on 16 vCPUs (AMD EPYC)."]}